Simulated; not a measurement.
{"formula": "TiAgAu2", "space_group": "P4/mmm", "property": "plasma frequency and Fermi velocity", "method": {"name": "r²SCAN", "program": "The DFT code and BoltzTraP2 26.3.1", "known_error": "In our tests on 28 metals, its plasma frequencies missed the measured ones by 13% in the median and were mostly too high, most of all in the magnets Fe and FeSn, at 1.7 and 2.6 times the measured."}, "notes": ["BoltzTraP2 interpolated the bands from 276 irreducible k-points. The sums over the Fermi surface are at 300 K, without spin–orbit coupling. The plasma frequency is Drude's, unscreened. All electrons are taken to have one mean free path λ, which isn't calculated. Correlations that make electrons heavier are left out.", "These are the figures of the magnetic order that is given, and can change much with that order.", "The remaining notes are on the crystal's structure and ground state.", "r²SCAN can give a metal moments that are too large, or that the real one lacks, and can choose the wrong order."], "caution": "The crystal's structure or ground state is in some doubt; see the notes after the results.", "structure": {"cell": {"a": 2.993, "c": 7.688}, "sites": [["Ti", "1a", 0, 0, 0], ["Ag", "1b", 0, 0, 0.5], ["Au", "2h", 0.5, 0.5, 0.238]], "relaxed_in": "r²SCAN", "starting_structure": "a calculated one from the Alexandria database"}, "values": {"plasma_frequency_eV": 5.68, "rms_fermi_velocity_1e5_m_per_s": 6.27, "resistivity_times_mean_free_path_1e-16_ohm_m2": 10.4, "lowest_plasma_frequency_eV": 5.22, "highest_plasma_frequency_eV": 5.9, "resistivity_times_mean_free_path_along_best_axis_1e-16_ohm_m2": 9.53, "resistivity_times_mean_free_path_along_worst_axis_1e-16_ohm_m2": 12.6, "spin_polarisation_of_current_percent": -3}, "ground_state": {"method": "r²SCAN", "program": "dft", "energy_above_hull_meV_per_atom": 68, "magnetic_order": "ferromagnetic", "kind_of_order_is_decided_in_this_method": false}, "notes_on_the_results": {"notes": ["The plasma frequency is 5.90 eV in the ab plane and 5.22 along c, with a root mean square of 5.68.", "The resistivity times λ is 9.53 × 10⁻¹⁶ Ω m² in the ab plane and 12.6 along c, with a harmonic mean of 10.4.", "The mean plasma frequency is 3.95 eV for the majority spin and 4.09 eV for the minority spin, which add in squares. In these sums the two spins have 0.37 and 0.17 states per eV and atom, with root-mean-square velocities of 5.26 and 8.04 × 10⁵ m/s. With one relaxation time, the current's spin polarisation is 3%, in favour of the minority spin.", "The remaining notes are on the crystal's structure and ground state.", "The magnetic order is undecided, since the lowest states are too close to rank with confidence."]}, "run_times": {"this_property": ["r²SCAN single point with band energies, 3 runs (4 atoms, 3,456 k-points, spin-polarised): from 17 s (bands at 320 k-points) to 32 s (bands at 105 k-points) on 16 vCPUs (Intel Xeon), summing to 74 s.", "BoltzTraP2, band interpolation and Boltzmann transport, 2 runs (4 atoms, 9 bands): 16 s (276 irreducible k-points) and 21 s (105 irreducible k-points) on 4 vCPUs (AMD EPYC).", "Together these used 22 vCPU-minutes."]}}